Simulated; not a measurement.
{"formula": "Pd2In", "space_group": "C2/m", "property": "optical response and colour of a metal", "method": {"name": "r²SCAN", "program": "dft", "known_error": "In our tests on 21 metals, its reflectance near 633 nm missed the measured one by 4 percentage points in the median, but by 19 to 28 in copper, TiN and AuAl₂, and in an earlier test by 38 in VN."}, "notes": ["The spectrum is that of independent particles, without local fields or spin–orbit coupling. The free electrons' damping isn't calculated, but taken as 0.1 eV. The transitions between bands are smeared by 0.1 eV, and their lifetimes, which would smooth peaks and dips, are left out.", "A reflectance is a flat surface's at normal incidence, and the colour is that of its mirror reflection in daylight. They and ε are means over polarisations. The film is free-standing and has that mean ε, and the sunlight is AM1.5G. The sphere is far smaller than the wavelength, and a value for a range is a mean over photon energy.", "The lowest plasmon is taken as the first energy at which ε₁ rises through zero with an ε₂ under 2, or under 5 if that zero is sharp."], "structure": {"cell": {"a": 8.681, "b": 4.125, "c": 5.672, "beta": 102.99}, "sites": [["Pd", "2a", 0, 0, 0], ["Pd", "2c", 0, 0, 0.5], ["Pd", "4i", 0.3278, 0, 0.1848], ["In", "4i", 0.3467, 0, 0.6982]], "relaxed_in": "r²SCAN", "starting_structure": "a calculated one from the Alexandria database"}, "values": {"unscreened_plasma_energy_of_free_electrons_eV": 5.89, "least_unscreened_plasma_energy_over_polarisations_eV": 4.29, "polarisation_of_plasmon_and_onset": "in the direction in which the crystal conducts best", "lowest_plasmon_eV": null, "interband_onset_eV": null, "reflectance_percent": {"450 nm": 52, "550 nm": 59, "633 nm": 63, "650 nm": 64}, "permittivity_at_633_nm": {"ε1": -8.5, "ε2": 17}, "interband_ε2": {"0.5 eV": 35, "0.75 eV": 29, "1 eV": 27, "1.25 eV": 24, "1.5 eV": 22, "2 eV": 16, "3 eV": 9.1, "5 eV": 6.6}, "plasmonic_quality_−ε1/ε2_at_633_nm": 0.51, "colour_CIELAB": {"L*": 81, "a*": 0, "b*": 7, "C*": 7}, "sunlight_absorbed_by_an_opaque_piece_percent": 35, "daylight_through_a_10_nm_film_percent": 29, "width_of_hyperbolic_range_eV": 0.0, "absorption_of_a_small_sphere_in_water_um2_per_um3": {"400 to 700 nm": 22, "700 to 1350 nm": 4.9}, "mean_interband_ε2_from_800_to_2500_nm": 27}, "ground_state": {"method": "r²SCAN", "program": "dft", "energy_above_hull_meV_per_atom": 0, "magnetic_order": "none"}, "notes_on_the_results": {"notes": ["The free electrons' plasma energy is 5.89 eV (7.2 at 11° from a, 5.8 along b and 4.3 at 24° from c). The plasmon is given for light polarised in the direction in which the crystal conducts best. That polarisation's ε₁ first rises through zero at 9.52 eV, but with an ε₂ of 2.4 that is too damped to count as a plasmon. With such a loss a zero counts only if its width is under a fifth of its energy, and this one's width is 7.19 eV. That polarisation has no plasmon up to 24 eV.", "For light polarised in the direction in which the crystal conducts best, the ε₂ of the transitions between bands is already over 1 at 0.3 eV, the lowest energy that is looked at, so no onset is given.", "At 633 nm, depending on the polarisation, the reflectance runs from 61 to 64%, a contrast of 3 points.", "The absorption of a small sphere of it in water has no strong, clear peak between 0.5 and 5 eV, but rises to 67 μm² per μm³ by 5 eV. The sphere's plasmon needs ε₁ near −3.5 and a small ε₂.", "From 5.90 eV to 6.92 eV, ε₁ is negative for one polarisation and positive for another, and that is the widest of several such stretches. But to count as hyperbolic it has to be larger in size than ε₂ in both, and no such range is 0.05 eV wide. Within that stretch it comes nearest at 6.36 eV, where ε is −0.53 + 4.5i at 31° from a and 0.51 + 4.9i at 44° from c."]}, "run_times": {"this_property": ["r²SCAN single point with independent-particle optics (6 atoms, 576 k-points, 101 bands, k·p interpolation between the k-points): 1.9 min on 4 vCPUs (AMD EPYC)."]}}